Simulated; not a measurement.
{"formula": "Sr3AlP3", "space_group": "Cmce", "property": "point defect", "of": {"defect": "Si on Al's site"}, "method": {"name": "DD-RSH-CAM supercell at one k-point, with the atoms held where r²SCAN+rVV10 left them after a search in PBEsol, and corrected for its size", "program": "VASP 6.6.1, with our DFT code for the band gap and the permittivities, and pydefect 0.10.1 for the correction", "known_error": "Seventeen donors' levels were 0.19 eV from measured ones on average, but the six deeper than 0.1 eV were 0.4 off and the worst 1.7."}, "notes": ["Charges from +1 to −1 were calculated, in a supercell of 56 atoms whose images lie 9.9 Å apart. There, at one mean-value k-point, away from Γ, VASP relaxed nine defect structures with PBEsol, and then, with r²SCAN+rVV10, the best at each charge that the defect held. A relaxation stops, often at its first step in the second functional, once it is predicted to gain under 4 meV more in the first or 8 meV in the second, and that gain is counted. One that runs out of steps may have up to 50 meV left. The size correction (after Kumagai and Oba) uses a static permittivity of 14.5 to 16.3 by axis.", "Only the nearest neighbours are listed, so longer bonds may be left out.", "A shallow level's depth isn't the hybrid's own, since the model takes its mass and permittivity from the study in r²SCAN.", "The remaining notes are on the crystal's structure and ground state.", "The gap in r²SCAN+rVV10 is typically 20 to 30% too narrow, by our tests."], "caution": "Some of these results are doubtful; see the notes after them.", "values": {"host_band_gap_eV": 2.01, "stable_charges": [1, 0], "further_charges_may_be_stable": true, "transition_levels": [{"charges": "+1/0", "above_valence_band_eV": 1.97, "below_conduction_band_eV": 0.03, "kind": "shallow donor"}]}, "structure": {"cell": {"a": 18.642, "b": 6.435, "c": 12.372}, "sites": [["Sr", "8f", 0, 0.1688, 0.1529], ["Sr", "16g", 0.1772, 0.1848, 0.8684], ["Al", "8d", 0.4159, 0, 0], ["P", "8f", 0, 0.2075, 0.4003], ["P", "16g", 0.1576, 0.2004, 0.6189]], "relaxed_in": "r²SCAN+rVV10", "starting_structure": "a calculated one from the Alexandria database"}, "ground_state": {"method": "r²SCAN+rVV10", "program": "our DFT code", "energy_above_hull_meV_per_atom": 0, "magnetic_order": "none"}, "notes_on_the_results": {"notes": ["VASP then ran DD-RSH-CAM on three of the defect's structures and on the perfect cell, with the atoms held. Those are the states that were stable in r²SCAN or might become so, and the hybrid hasn't tested any other charge. The valence-band top is the perfect cell's highest level, moved by r²SCAN's step from its k-point to the true top, and the gap of 2.0 eV is DD-RSH-CAM's by our DFT code. DD-RSH-CAM's share of exact exchange falls from 100% at short range to 14% at long range, which is the inverse of the crystal's electronic permittivity, and is half way between at 0.4 Å.", "As the Fermi level rises through the gap, the defect's charge goes from +1 to 0. (+1/0) is shallow: no deeper state of its electron was found, and a hydrogen-like model with a calculated band mass of 0.6 free-electron masses binds it by roughly 0.034 eV. No negative state was found to be stable in the gap (though the crossing (+1/−1) lies only 0.13 eV inside the conduction band).", "Counting from the valence-band top, the study from r²SCAN+rVV10's energies, in HSE06's gap of 1.8 eV, has (+1/0) shallow, about 0.034 eV from the conduction-band bottom by a hydrogen-like model.", "At a charge of +1, it has 4 P at 2.28 Å, where Al had 4 P at 2.39 Å.", "At a charge of −1 the extra electrons spread widely from each of the search's usual starting structures that settled in PBEsol, whose conduction band lies too low. So three distorted starting structures were relaxed again at a k-point where that band lies 0.27 eV higher. The lowest structure that kept those electrons localised wasn't the best at that charge back at the usual k-point. A DX centre isn't ruled out.", "The remaining notes are on the crystal's structure and ground state.", "Learned potentials relaxed some other structures of this formula and put them higher, and DFT didn't calculate them, so one may still be lower."]}, "run_times": {"this_property": ["Our DFT code, r²SCAN DFPT permittivity and Born charges with their ground state (28 atoms, 45 k-points, further k-points of its own for the field's response): 1.9 min on 16 vCPUs (AMD EPYC).", "Our DFT code, RPA@r²SCAN dielectric matrix at one q-point with its ground state (28 atoms, 3 k-points, 3,096 empty bands, 100 eV screening cutoff): 4.3 min on 16 vCPUs (AMD EPYC).", "Our DFT code, DD-RSH-CAM single point (28 atoms, 12 k-points): 1.7 min on 32 vCPUs (AMD EPYC).", "Our DFT code, r²SCAN single point (28 atoms, 12 k-points): 15 s on 4 vCPUs (AMD EPYC).", "Our DFT code, r²SCAN single point (28 atoms, 48 k-points): 19 s on 16 vCPUs (AMD EPYC).", "Our DFT code, r²SCAN single point with band energies (28 atoms, 12 k-points, bands at 31 k-points): 17 s on 16 vCPUs (AMD EPYC).", "Our DFT code, r²SCAN single point with band energies (28 atoms, 12 k-points, bands at 4 k-points): 19 s on 4 vCPUs (AMD EPYC).", "Our DFT code, HSE06 single point (28 atoms, 12 k-points): 90 s on 32 vCPUs (AMD EPYC).", "Our DFT code, r²SCAN single point with band energies (28 atoms, 45 k-points, bands at 4 k-points): 10 s on 16 vCPUs (AMD EPYC).", "Our DFT code, r²SCAN DFPT Γ-point phonons, permittivity and Born charges with their ground state (28 atoms, 45 k-points, further k-points of its own for the field's response): 3.6 min on 16 vCPUs (AMD EPYC).", "pydefect, finite-size charge corrections, 12 runs: 2 to 4 s each on 4 vCPUs (AMD EPYC), summing to 34 s.", "Its runs, timed or not, include those on the perfect crystal, and the semilocal search for the defect's structures."]}}